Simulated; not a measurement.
{"formula": "CdBe4Te5", "space_group": "I-4m2", "property": "band gap", "method": {"name": "HSE06, without phonons or spin–orbit coupling, but for the values that name the coupling", "program": "dft", "known_error": "In our tests on 150 semiconductors to which it gave 1 to 4 eV, HSE06 missed the measured gap by 0.3 eV on average, and was up to about 1 eV too narrow in ionic ones."}, "notes": ["The change that spin–orbit coupling makes to the gap is from HSE06 made self-consistent with it.", "In our tests on 16 gaps under 4 eV, HSE06 with the coupling was 0.2 eV narrower than measured on average, and it can be 1 eV narrower in an ionic crystal."], "structure": {"cell": {"a": 4.074, "c": 29.603}, "sites": [["Cd", "2a", 0, 0, 0], ["Be", "4e", 0, 0, 0.2032], ["Be", "4e", 0, 0, 0.3905], ["Te", "2c", 0, 0.5, 0.25], ["Te", "4f", 0, 0.5, 0.0637], ["Te", "4f", 0, 0.5, 0.6565]], "relaxed_in": "r²SCAN+rVV10", "starting_structure": "a calculated one, made by putting other elements into a structure from the Materials Project or the Crystallography Open Database and relaxing it with the learned potential PET-OMat"}, "values": {"band_gap_eV": 2.47, "gap_type": "direct", "valence_top_at": "Γ", "conduction_bottom_at": "Γ", "least_direct_gap_eV": 2.47, "band_gap_with_spin_orbit_eV": 2.2, "least_direct_gap_with_spin_orbit_eV": 2.2}, "ground_state": {"method": "r²SCAN+rVV10", "program": "dft", "energy_above_hull_meV_per_atom": 35, "band_gap_eV": 2.09, "band_gap_with_spin_orbit_eV": 1.85, "magnetic_order": "none"}, "run_times": {"this_property": ["HSE06 single point with band energies (10 atoms, 49 k-points, bands at 3 k-points): 2.3 min on 16 vCPUs (Intel Xeon).", "HSE06 single point (10 atoms, 25 k-points): 19 s on 16 vCPUs (AMD EPYC).", "HSE06+SOC single point (10 atoms, 25 k-points): 72 s on 16 vCPUs (AMD EPYC).", "Together these used 61 vCPU-minutes."]}}